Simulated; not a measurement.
{"formula": "Cu2Al2TeS3", "space_group": "C2", "property": "point defect", "of": {"defect": "Al on Cu's site"}, "method": {"name": "r²SCAN supercell at one k-point, searched from several starting structures in PBEsol, corrected for its size, and set against HSE06's band edges", "program": "VASP 6.6.1, with our DFT code for the band edges and the permittivity, and pydefect 0.10.1 for the correction"}, "notes": ["Charges from +2 to 0 were calculated, in a supercell of 48 atoms whose images lie 10.2 Å apart. There, at one mean-value k-point, away from Γ, VASP relaxed eleven defect structures with PBEsol, and then, with r²SCAN, the best at each charge that the defect held. A relaxation stops, often at its first step in the second functional, once it is predicted to gain under 4 meV more in the first or 8 meV in the second, and that gain is counted. One that runs out of steps may have up to 50 meV left. The size correction (after Kumagai and Oba) uses a static permittivity of 8.5 to 9.1 by axis.", "Only the nearest neighbours are listed, so longer bonds may be left out.", "The remaining notes are on the crystal's structure and ground state.", "r²SCAN puts Cu's and Ag's filled d levels too high, so such a compound's gap is typically 0.6 to 1.1 eV too narrow, and can close."], "caution": "Some of these results are doubtful; see the notes after them.", "structure": {"cell": {"a": 12.073, "b": 5.477, "c": 5.485, "beta": 116.09}, "sites": [["Cu", "4c", 0.1373, 0, 0.8612], ["Al", "4c", 0.1321, 0.5441, 0.4006], ["Te", "2a", 0, 0.2658, 0], ["S", "2b", 0, 0.7727, 0.5], ["S", "4c", 0.25, 0.2785, 0.7402]], "relaxed_in": "r²SCAN", "starting_structure": "a calculated one from the Open Quantum Materials Database"}, "values": {"host_band_gap_eV": 2.38, "stable_charges": [2, 0], "further_charges_may_be_stable": true, "transition_levels": [{"charges": "+2/0", "above_valence_band_eV": 1.46, "below_conduction_band_eV": 0.92}], "formation_energy_with_fermi_level_at_valence_band_top_eV": {"+2": -0.81, "+1": 0.7, "0": 2.11}, "formation_energy_with_fermi_level_in_mid_gap_eV": 1.57, "growth_for_these_energies": {"favours_the_defect": "most", "chemical_potentials_from_elements_at_0_K_eV": {"Al": -0.95, "Cu": 0.0}, "in_equilibrium_with": ["the phases into which the crystal would decompose, in its place", "elemental Cu", "solid CuAlS₂ from the Materials Project", "solid CuAl₅S₈ from the Materials Project"]}, "opposite_growth": {"chemical_potentials_from_elements_at_0_K_eV": {"Al": -1.39, "Cu": -0.05}, "in_equilibrium_with": ["the phases into which the crystal would decompose, in its place", "solid CuAlTe₂ from the Materials Project", "solid CuTe from our own calculations"], "adds_to_formation_energy_eV": 0.39}, "capture_of_a_carrier": {"charge_before": 0, "captures": "hole", "zero_phonon_line_eV": 1.42, "relaxation_energy_eV": 0.63, "mean_phonon_energy_meV": 33, "huang_rhys_factor": 19.2, "classical_barrier_to_nonradiative_capture_eV": 0.25, "emission_peak_if_radiative_eV": 0.79, "emission_width_at_300_K_eV": 0.45}}, "ground_state": {"method": "r²SCAN", "program": "our DFT code", "energy_above_hull_meV_per_atom": 46, "magnetic_order": "none"}, "notes_on_the_results": {"notes": ["Aligned by the mean electrostatic potential, HSE06's valence-band top lies 0.73 eV below r²SCAN's, and its conduction-band bottom 0.03 eV above r²SCAN's, whose gap is 1.63 eV with the supercell's settings. These values leave out spin–orbit coupling, which hardly changes the ground state's gap. Unless it is said below, a deep level stays put while those edges move, so its depth changes by that edge's shift.", "The level (+2/0) takes more than one electron at once, but there the charge +1 lies 0.04 eV higher, so near that a negative U isn't shown.", "At a charge of +2, it has 3 S at 2.30 Å and 1 Te at 2.54 Å, where Cu had 3 S at 2.31 to 2.34 Å and 1 Te at 2.56 Å. At a charge of 0, it has 3 S at 2.47 Å, 1 Al at 2.58 Å and 1 Te at 2.88 Å, where Cu had 3 S at 2.31 to 2.34 Å and 1 Te at 2.56 Å, and lies 0.6 Å off the site.", "These energies put the crystal 46 meV per atom above its competing phases of other formulas, so it is taken as level with them, which narrows the chemical potentials' range or fixes them.", "At a charge of 0 the defect can capture a hole from the valence-band top, which frees 1.42 eV. The atoms then move, by 3.5 amu^½ Å in mass-weighted distance, and give 0.63 eV to phonons, so the emission peaks at 0.79 eV. Of that relaxation, 0.05 eV is the correction for the cell's size, mostly for the ions' polarisation beyond it. The motion and its forces are only those within the cell. By the forces that set off that motion, the phonons' mean energy is 33 meV, and so the Huang–Rhys factor is 19. That makes the band 0.34 eV wide at half its height in the cold, and 0.45 eV at 300 K. The two states' parabolas cross 0.25 eV up, which is the classical barrier to capture without light. Any error in HSE06's gap passes into these energies. This capture is at the level (+1/0), 1.42 eV above the valence-band top and 0.96 eV below the conduction-band bottom. That isn't among the levels above, since the state at a charge of +1 misses being stable by 0.04 eV where it comes nearest. In that state, with one unpaired electron and 42% of the atoms' spin on one Al and one S, it has 3 S at 2.35 to 2.40 Å and 1 Te at 2.73 Å, where Cu had 3 S at 2.31 to 2.34 Å and 1 Te at 2.56 Å, and lies 0.3 Å off the site. Stiff modes rule the phonons' mean energy, so the Huang–Rhys factor is a lower bound. In our tests in GaN, this method's emission peaks were 0.15 to 0.9 eV too low.", "No run was made at a negative charge, since the search stops where PBEsol shows no level of the defect's own for more electrons, so such a state isn't ruled out.", "With the Fermi level less than 0.40 eV above the valence-band top its energy is below zero, so it would form until it had pushed the Fermi level back."], "on_the_method": {"known_error": "This sort of defect wasn't checked systematically, but donors' levels deeper than 0.1 eV were 0.4 eV from measured ones on average, and anion vacancies' 0.6 eV; formation energies were 0.5 eV off for Schottky and Frenkel pairs, nearly all in halides, and a like calculation of neutral oxygen vacancies was 0.8 eV off."}}, "run_times": {"this_property": ["Our DFT code, r²SCAN single point (8 atoms, 60 k-points): 9 s on 4 vCPUs (AMD EPYC).", "Our DFT code, HSE06 single point with band energies (8 atoms, 60 k-points, bands at 4 k-points): 75 s on 16 vCPUs (AMD EPYC).", "Our DFT code, r²SCAN single point with band energies (8 atoms, 128 k-points, bands at 4 k-points): 7 s on 4 vCPUs (AMD EPYC).", "Our DFT code, r²SCAN DFPT Γ-point phonons, permittivity and Born charges with their ground state (8 atoms, 96 k-points, further k-points of its own for the field's response): 49 s on 16 vCPUs (AMD EPYC).", "pydefect, finite-size charge corrections, 10 runs: 2 s each on 4 vCPUs, summing to 20 s.", "Its runs, timed or not, include those on the perfect crystal, and any on an element, but not those behind its hull of competing phases."]}}